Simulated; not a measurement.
{"formula": "FePt3", "space_group": "I4/mmm", "property": "relaxed structure and formation energy", "method": {"name": "r²SCAN", "program": "our DFT code", "known_error": "On magnetic metals in our tests, it missed measured formation enthalpies by 0.08 eV per atom and volumes by 2% on average. Its competing phases and elements may have used one too. Put on one zero, their energies agreed within 0.13 meV per atom in nine of ten, but about one magnetic run in fifty ended in another state."}, "notes": ["A learned potential took the relaxation's first steps, and DFT finished it. No distortion of lower symmetry was looked for, except any that an order of spins or orbitals brings, so the crystal may be unstable against one.", "The values with spin–orbit coupling rest on a further run, with no atom moved and the spins started along c. All the others leave it out. In our tests on six compounds, our DFT code and VASP differed by 0.01 eV per atom on average in the coupling's effect on the formation energy.", "The hull is built from a list of measured and predicted phases of these elements, in the same method. Most of those were relaxed by a learned potential and then loosely by DFT, which in a few left the potential's cell as it was.", "In our tests the cohesive energies of 22 transition metals missed by 0.4 eV per atom on average, and a compound carries its elements' errors in proportion.", "The states at the Fermi level are averaged over about 0.1 eV.", "A label such as Pt1 counts that element's sites, in the structure's order.", "The formation energy is relative to ferromagnetic bcc Fe and fcc Pt.", "r²SCAN puts the magnetic metals Cr, Fe and Co too low in energy beside many of their compounds, so one that has been made can seem unstable, most of all where that element is among its competing phases. In our tests, the formation energies of CoSb, Co₂P, Zr₂Co, HfCo₂, FeGe, FeSi and Cr₃Si lay about 0.1 to 0.2 eV per atom above measured ones, but those of Pt's alloys with Cr or Fe (CrPt₃, FePt, FePt₃ and Fe₃Pt) lay about as far below.", "r²SCAN can give a metal moments that are too large, or that the real one lacks, and can choose the wrong order."], "structure": {"cell": {"a": 3.895, "c": 7.754}, "sites": [["Fe", "2a", 0, 0, 0], ["Pt", "2b", 0, 0, 0.5], ["Pt", "4d", 0, 0.5, 0.25]], "relaxed_in": "r²SCAN", "before_relaxation": {"source": "a calculated one from the Alexandria database", "space_group": "I4/mmm", "cell": {"a": 3.914, "c": 7.825}, "sites": [["Fe", "2a", 0, 0, 0], ["Pt", "2b", 0, 0, 0.5], ["Pt", "4d", 0, 0.5, 0.25]]}}, "values": {"formation_energy_eV_per_atom": -0.25, "energy_above_hull_meV_per_atom": 47, "cohesive_energy_eV_per_atom": 5.68, "band_gap_eV": 0.0, "states_at_fermi_level_per_eV_per_atom": 0.78, "unenhanced_sommerfeld_coefficient_mJ_per_K2_per_mol_of_atoms": 1.84, "density_g_per_cm3": 18.09, "volume_Å3_per_atom": 14.71, "magnetic_order": "ferromagnetic", "kind_of_order_is_decided_in_this_method": true, "net_moment_μB_per_formula_unit": 4.3, "formation_energy_with_spin_orbit_eV_per_atom": -0.237, "band_gap_with_spin_orbit_eV": 0.0, "states_at_fermi_level_with_spin_orbit_per_eV_per_atom": 0.73, "dimensions_of_bonding": 3, "is_polar": false, "nearest_neighbours_Å": {"Fe–Pt": 2.75, "Pt–Pt": 2.75}, "neighbours": {"Fe": "12 Pt at 2.75 Å [cuboctahedron]", "Pt1": "8 Pt at 2.75 Å and 4 Fe at 2.75 Å [cuboctahedron]", "Pt2": "4 Fe at 2.75 Å and 8 Pt at 2.75 Å [cuboctahedron]"}, "shortest_distances_of_other_pairs_Å": {"Fe–Fe": 3.9}, "lowest_mixture_of_other_formulas": [{"formula": "FePt2", "space_group": "I4/mmm", "share_of_atoms": 0.5, "formation_energy_eV_per_atom": -0.308, "structure_is_from": "Alexandria"}, {"formula": "FePt5", "space_group": "Cmmm", "share_of_atoms": 0.5, "formation_energy_eV_per_atom": -0.225, "structure_is_from": "OQMD"}], "energy_above_that_mixture_meV_per_atom": 17}, "measured": ["Measured on Pt3Fe (isoferroplatinum, Pm-3m): density 18.42 g/cm³ (calculated from X-ray cell).", "Measured on Pt3Fe (isoferroplatinum, Pm-3m): density 18.41 g/cm³ (calculated from X-ray cell).", "Measured on FePt3 (Pm-3m): formation enthalpy -0.2145 eV/atom (high-temperature direct synthesis calorimetry).", "Measured on FePt3 (Pm-3m): formation enthalpy -82.78 kJ/mol (high-temperature direct synthesis calorimetry).", "Measured on Fe0.25Pt0.75 (alloy, Fm-3m): saturation moment per atom 0.94 μB (4.2 K, magnetization).", "Measured on FePt3 (disordered fcc, Fm-3m): saturation moment per atom 1 μB (disordered by cold working, low temperature).", "Measured on FePt3 (Pm-3m): volume 14.42 Å³/atom (diffraction)."], "notes_on_the_results": {"notes": ["The crystal lies 47 meV per atom above another structure of this formula, a measured one (COD 9013737) in space group Pm-3m. That structure has a formation energy of −0.297 eV per atom and 14.6 Å³ per atom, and is listed with 4 atoms in its primitive cell. On its own mesh of k-points, that structure's gap is zero in r²SCAN.", "The relaxed crystal is itself among the listed phases, one built by analogy with a form of FeNi₃."]}, "run_times": {"relaxation_and_ground_state": ["The learned potential PET-OMat, first guess at the structure, which DFT may not use (4 atoms): 16 s on 4 vCPUs (AMD EPYC).", "Our DFT code, r²SCAN single point, 8 runs: from 6 s (4 atoms, 147 k-points, spin-polarised) to 17 s (8 atoms, 432 k-points, spin-polarised, light settings) on 4 vCPUs (AMD EPYC), summing to 81 s.", "Our DFT code, r²SCAN single point, 3 runs (spin-polarised): from 11 s (8 atoms, 500 k-points, light settings) to 26 s (8 atoms, 810 k-points) on 16 vCPUs (AMD EPYC), summing to 56 s.", "Our DFT code, r²SCAN relaxation (4 atoms, 600 k-points, spin-polarised, 5 steps): 16 s on 4 vCPUs (AMD EPYC).", "Our DFT code, r²SCAN relaxation, 3 runs (spin-polarised): from 9 s (8 atoms, 300 k-points, 5 steps) to 21 s (8 atoms, 375 k-points, 5 steps) on 16 vCPUs (AMD EPYC), summing to 48 s.", "Our DFT code, r²SCAN single point (4 atoms, 800 k-points, spin-polarised, light settings): 19 s on 4 vCPUs (AMD EPYC).", "Our DFT code, r²SCAN single point with band energies (4 atoms, 3,456 k-points, bands at 301 k-points, spin-polarised): 11 s on 16 vCPUs (AMD EPYC).", "Our DFT code, r²SCAN single point with density of states (4 atoms, 15×15×15 k-mesh, spin-polarised): 14 s on 16 vCPUs (AMD EPYC).", "Our DFT code, r²SCAN+SOC single point with density of states (4 atoms, 15×15×15 k-mesh): 2.0 min on 16 vCPUs (AMD EPYC).", "Together these used 76 vCPU-minutes."]}}